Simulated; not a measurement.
{"material": "amorphous SiO₂", "defect": "Nb in place of Si", "method": "These results are calculated by density functional theory, in the hybrid HSE06 unless a key names another functional. The film is modelled by 6 periodic cells, with no surface, which were chosen from 12 for a low energy, a wide gap and few dangling bonds. First the learned potential PET-MAD-S 1.6 quenched them from the melt at about 80 K/ps, with springs to keep hot anions from pairing. r²SCAN then aged each by keeping whichever of over 100 local disturbances lowered it, and r²SCAN+rVV10 relaxed it to zero stress. Plain r²SCAN then relaxed its atoms once more. Each site is a random Si atom of a cell. The film only relaxes about the defect, and isn't melted or annealed with it, so an impurity that was there during growth may be bonded otherwise. Our plane-wave PAW DFT code relaxed each charge at fixed volume and spin, first in r²SCAN (500 eV) from distorted starts and from the neighbouring charges' structures, and then in HSE06 (450 eV) from the best of those, at the k-point (¼, ¼, ¼), with Γ too for the band edges. Spin–orbit coupling and zero-point motion are left out. Charged cells have Kumagai and Oba's correction, and vertical levels that of Gake et al., both in our own code, with the film's dielectric constants from perturbation theory in r²SCAN, at Γ in one to three of its cells.", "known_error": "In our tests, mostly on vacancies, H and main-group guests in oxides and nitrides, a site's thermodynamic level in HSE06 moved by 0.05 eV in VASP at the same structures (root mean square), by 0.2 in a cell four times as large, and by 0.2 with 60% more starts, which moved a mean of six sites by 0.1. Most hardly moved, and a few by 1 eV or more. Those starts moved HSE06's vertical levels by 0.4 eV, and formation energies in both HSE06 and r²SCAN by 0.2, apart from two sites in Si₃N₄. Where we compared them, HSE06's gaps of such cells lay from about 1.5 eV under measured ones (SiO₂ and AlN) to about 1 over (Nb₂O₅), so whether a level near an edge is in a real film's gap isn't settled.", "check_against_measurements": "In HSE06, eleven vertical levels in amorphous oxides were 0.9 eV from measured absorption, photoemission and detrapping energies (root mean square), which misses our bar of 0.6, though an absorption also has the attraction that these leave out. The error in a change was 1.2 eV, against 2.1 for predicting none. HSE06's thermodynamic levels in two silicate glasses failed against redox potentials in melts: under 80% of pairs were in order, and changes were worse than predicting none. A melt compensates each charge and these cells don't, and the errors follow the defect's charge, by about 1 eV for each unit.", "warnings": ["Some of these results are doubtful; see the notes after them."], "definitions": "A level is the Fermi level at which two relaxed charges are equal in energy, whatever barrier lies between them. A vertical level keeps the atoms of its first charge, and has no attraction between electron and hole. Each method's edges are its own highest filled and lowest empty levels of the same cell with nothing added. They can be tail states, and they and the film's own traps can lie on the miscoordinated atoms that a fast quench leaves. U is the level at which a charge gains an electron less that at which it loses one. It is given only at sites where every carrier is on or beside the defect, and the spin on the Nb changes in both steps with no bond between anions made or broken, so its mean needn't be the difference of the mean levels. A carrier counts as spread if under about half of it lies in a sphere of 15 atoms' volume. So small a cell can't hold a shallow, hydrogen-like state. A state with no unpaired electron is spin-restricted. Each method has its own state of each charge, which is the lowest that it found, except that one with a spread carrier has to be 0.7 eV lower to count, and one with a carrier trapped elsewhere 0.5 eV. Charges that weren't tried can be lower, as the film itself can trap further carriers. A bond is any contact within 0.45 Å of the covalent radii's sum that no third atom bridges at over 80°. Formation energies have the Fermi level at the method's own valence edge, and exchange atoms with bcc Nb and Si. They leave out what the glass itself gained, where undoing the defect shows a gain. If the Nb held all the change, its formal valence would be the charge plus 4. An atom's spin or share is that in its Voronoi cell.", "charges_tried": ["+1", "0", "−1"], "site": "5 of 6", "place_angstrom": [5.0, 4.93, 3.92], "bonds_of_the_Si_that_was_there_in_r2scan": "O at 1.61, O at 1.62, O at 1.62, O at 1.63 Å", "the_host_cells_atoms_by_number_of_bonds_in_r2scan": {"O": {"2": 72}, "Si": {"4": 36}}, "structure_before_relaxing_made_from_the_r2scan_host": {"lattice_angstrom": [[11.877, -0.06, -0.297], [-0.068, 11.385, -0.465], [-0.317, -0.476, 11.243]], "positions_angstrom": {"O1": [5.76, 6.25, 10.24], "O2": [6.48, -0.36, 7.38], "O3": [9.84, 4.15, 0.96], "O4": [4.8, 6.81, 7.69], "O5": [5.25, 3.54, -0.12], "O6": [11.4, 9.49, 7.95], "O7": [1.22, 1.02, 10.57], "O8": [0.94, 4.47, 8.99], "O9": [3.06, 2.71, 9.34], "O10": [4.76, 6.53, 3.7], "O11": [6.75, 5.13, 1.15], "O12": [8.39, 1.08, 6.36], "O13": [3.46, 5.29, 9.33], "O14": [11.2, 0.19, 5.59], "O15": [4.84, 10.05, 8.8], "O16": [8.43, 9.53, -0.23], "O17": [0.31, 7.93, 6.27], "O18": [10.52, 5.15, 7.31], "O19": [1.69, 4.62, 3.09], "O20": [1.73, 10.85, 5.32], "O21": [11.64, 9.66, 3.37], "O22": [7.74, 4.56, 10.16], "O23": [7.79, 10.16, 4.8], "O24": [3.38, 1.71, 6.04], "O25": [1.14, 8.69, 1.66], "O26": [3.09, -0.08, 7.99], "O27": [7.16, 10.96, 9.42], "O28": [11.54, 10.78, 1.01], "O29": [11.13, 3.67, 3.34], "O30": [5.88, 9.14, 3.41], "O31": [1.48, 3.14, 5.09], "O32": [8.21, 7.13, 0.59], "O33": [2.55, 6.49, 1.58], "O34": [5.38, 1.32, 9.15], "O35": [4.0, 4.14, 4.92], "O36": [0.9, 0.68, 3.74], "O37": [10.39, 8.42, 1.27], "O38": [9.08, 2.22, 2.79], "O39": [0.43, 2.06, 1.6], "O40": [10.5, 5.2, 9.89], "O41": [5.85, 4.47, 8.34], "O42": [8.43, 3.48, 5.41], "O43": [0.14, 6.98, 8.76], "O44": [8.76, 6.06, 5.4], "O45": [2.18, 11.55, 1.0], "O46": [9.72, 10.61, 9.69], "O47": [0.37, 5.49, 5.24], "O48": [2.37, 10.06, 9.78], "O49": [11.27, 2.87, 10.47], "O50": [2.61, 6.65, 6.09], "O51": [4.87, 4.12, 2.52], "O52": [2.78, 4.05, 7.15], "O53": [8.74, 4.79, 3.16], "O54": [9.83, 7.63, 7.18], "O55": [2.08, 3.88, 0.6], "O56": [8.58, 0.67, 0.89], "O57": [3.46, 8.61, 2.96], "O58": [8.94, 10.24, 7.17], "O59": [8.21, 9.15, 2.38], "O60": [2.93, 8.65, 7.65], "O61": [7.23, 0.16, 3.11], "O62": [4.5, 8.36, 5.51], "O63": [6.49, 4.88, 4.53], "O64": [12.04, 5.45, 0.88], "O65": [10.86, 0.6, 8.24], "O66": [10.53, 2.55, 6.63], "O67": [8.22, 3.13, 7.99], "O68": [8.02, 5.79, 7.86], "O69": [1.38, 7.4, 3.87], "O70": [1.12, 1.52, 7.31], "O71": [4.06, 1.26, -0.15], "O72": [6.72, 2.42, 1.75], "Si73": [2.38, 0.64, 6.76], "Si74": [1.17, 6.89, 5.38], "Si75": [8.08, 4.83, 4.62], "Si76": [8.91, 2.57, 6.63], "Si77": [0.38, 11.02, 4.43], "Si78": [1.68, 5.13, 1.58], "Si79": [2.34, -0.01, 11.17], "Si80": [4.96, 5.73, 8.9], "Si81": [11.41, 1.22, 6.86], "Si82": [0.97, 2.71, 0.21], "Si83": [2.16, 7.78, 2.51], "Si84": [0.64, 4.23, 4.26], "Si85": [2.52, 4.12, 8.73], "Si86": [3.27, 9.99, 8.44], "Si87": [7.87, 1.35, 2.16], "Si88": [11.62, 9.34, 1.76], "Si89": [11.41, 7.98, 7.39], "Si90": [5.91, 3.77, 1.33], "Si91": [10.19, 10.55, 8.15], "Si92": [8.62, 11.03, -0.79], "Si93": [7.47, 4.44, 8.57], "Si94": [5.99, -0.18, 8.91], "Si95": [4.7, 8.15, 3.91], "Si96": [9.28, 6.15, 6.92], "Si97": [3.75, 7.59, 6.74], "Si98": [-0.37, 5.43, 8.9], "Si99": [9.73, 3.69, 2.53], "Si100": [0.83, 0.6, 2.14], "Si101": [4.27, 1.99, 10.14], "Si102": [7.25, 6.03, -0.09], "Si103": [7.87, 10.96, 6.2], "Si104": [8.8, 8.56, 1.0], "Si105": [10.65, 4.21, 11.17], "Si106": [7.23, 10.04, 3.3], "Si107": [2.95, 3.27, 5.77], "Nb108": [5.0, 4.93, 3.92]}}, "gap_in_hse06_ev": 7.45, "gap_in_r2scan_ev": 6.3, "levels": [{"charges": "+1/0", "above_valence_edge_in_hse06_ev": 4.02, "below_conduction_edge_in_hse06_ev": 3.43, "above_valence_edge_in_r2scan_ev": 3.22}, {"charges": "0/−1", "above_valence_edge_in_hse06_ev": 6.45, "below_conduction_edge_in_hse06_ev": 1.0, "above_valence_edge_in_r2scan_ev": 5.55}], "vertical_levels": [{"from_charge": "+1", "to_charge": "0", "above_valence_edge_in_hse06_ev": 5.47, "below_conduction_edge_in_hse06_ev": 1.98}, {"from_charge": "0", "to_charge": "+1", "above_valence_edge_in_hse06_ev": 2.57, "below_conduction_edge_in_hse06_ev": 4.88}, {"from_charge": "0", "to_charge": "−1", "above_valence_edge_in_hse06_ev": 7.73, "below_conduction_edge_in_hse06_ev": -0.28, "notes_on_hse06": ["Here it lies within the conduction band."]}, {"from_charge": "−1", "to_charge": "0", "above_valence_edge_in_hse06_ev": 5.23, "below_conduction_edge_in_hse06_ev": 2.22}], "u_by_charge_in_hse06_ev": {"0": 2.43}, "states_in_hse06": [{"charge": "+1", "unpaired_electrons": 0, "lowest_of_the_charges_tried_at_fermi_levels": "below 4.02 eV", "formation_energy_in_r2scan_ev": -1.8, "correction_included_in_hse06_ev": 0.55, "bonds_of_the_added_Nb": "O at 1.81, O at 1.83, O at 1.84, O at 1.86 Å", "unpaired_electrons_tried_in_either_method": [0], "starts": {"HSE06": 1, "r²SCAN": 7}, "largest_force_ev_per_angstrom": 0.009, "relaxed_positions_of_atoms_that_moved_over_0.15_angstrom": {"O5": [5.44, 3.48, -0.29], "O7": [1.31, 1.01, 10.7], "O10": [4.75, 6.85, 3.7], "O16": [8.21, 9.59, -0.25], "O19": [1.84, 4.66, 3.18], "O20": [1.6, 10.71, 5.43], "O24": [3.27, 1.54, 6.15], "O25": [0.99, 8.65, 1.64], "O26": [2.92, -0.19, 8.13], "O30": [5.69, 9.49, 3.44], "O34": [5.26, 1.25, 8.97], "O35": [3.97, 3.88, 5.02], "O37": [10.25, 8.62, 1.22], "O39": [0.6, 2.11, 1.73], "O44": [8.92, 6.01, 5.41], "O45": [2.31, 11.58, 1.12], "O48": [2.44, 10.0, 9.96], "O51": [4.84, 4.07, 2.31], "O57": [3.28, 8.8, 2.99], "O59": [7.96, 9.1, 2.33], "O60": [2.88, 8.56, 7.79], "O62": [4.37, 8.57, 5.56], "O63": [6.58, 5.0, 4.47], "Si73": [2.24, 0.5, 6.87], "Si79": [2.44, -0.02, 11.28], "Si82": [1.09, 2.73, 0.32], "Si90": [6.01, 3.75, 1.17], "Si95": [4.55, 8.49, 3.94], "Si104": [8.65, 8.63, 0.96], "Si107": [2.83, 3.07, 5.88]}}, {"charge": "0", "unpaired_electrons": 1, "carriers": "on or beside the defect", "lowest_of_the_charges_tried_at_fermi_levels": "above 4.02 eV and below 6.45 eV", "formation_energy_in_r2scan_ev": 1.42, "bonds_of_the_added_Nb": "O at 1.90, O at 1.90, O at 1.92, O at 1.93 Å", "atoms_with_most_spin": [{"atom": "Nb108", "spin": 0.78}], "unpaired_electrons_tried_in_either_method": [1], "starts": {"HSE06": 1, "r²SCAN": 8}, "largest_force_ev_per_angstrom": 0.007, "relaxed_positions_of_atoms_that_moved_over_0.15_angstrom": {"O2": [6.46, -0.5, 7.31], "O5": [5.45, 3.47, -0.33], "O10": [4.97, 6.92, 3.5], "O16": [8.22, 9.61, -0.24], "O20": [1.57, 10.68, 5.45], "O24": [3.25, 1.5, 6.11], "O25": [0.99, 8.62, 1.67], "O26": [2.93, -0.18, 8.12], "O30": [5.66, 9.6, 3.44], "O34": [5.27, 1.24, 8.95], "O35": [4.04, 3.73, 4.92], "O36": [0.98, 0.58, 3.83], "O37": [10.23, 8.6, 1.23], "O39": [0.58, 2.08, 1.75], "O44": [9.06, 5.99, 5.4], "O45": [2.3, 11.56, 1.09], "O48": [2.43, 10.0, 9.93], "O49": [11.32, 2.86, 10.61], "O51": [4.7, 4.11, 2.2], "O57": [3.28, 8.79, 3.0], "O59": [7.95, 9.12, 2.33], "O62": [4.41, 8.51, 5.51], "O63": [6.57, 5.19, 4.81], "Si73": [2.23, 0.49, 6.86], "Si90": [5.91, 3.77, 1.18], "Si95": [4.61, 8.46, 3.88], "Si104": [8.64, 8.63, 0.97], "Si106": [7.16, 10.17, 3.27], "Si107": [2.87, 3.05, 5.8]}}, {"charge": "−1", "unpaired_electrons": 0, "carriers": "on or beside the defect", "lowest_of_the_charges_tried_at_fermi_levels": "above 6.45 eV", "formation_energy_in_r2scan_ev": 6.97, "correction_included_in_hse06_ev": 0.3, "bonds_of_the_added_Nb": "O at 1.95, O at 1.96, O at 1.97, O at 1.99 Å", "other_minima": [{"uncorrected_energy_over_this_in_hse06_ev": 0.02, "unpaired_electrons": 2}], "unpaired_electrons_tried_in_either_method": [0, 2], "starts": {"HSE06": 2, "r²SCAN": 14}, "largest_force_ev_per_angstrom": 0.046, "relaxed_positions_of_atoms_that_moved_over_0.15_angstrom": {"O3": [9.83, 4.32, 1.01], "O5": [5.41, 3.5, -0.3], "O10": [5.23, 6.95, 3.29], "O13": [3.5, 5.29, 9.18], "O16": [8.31, 9.64, -0.23], "O18": [10.64, 5.16, 7.41], "O20": [1.56, 10.69, 5.45], "O24": [3.26, 1.49, 6.06], "O25": [1.01, 8.6, 1.7], "O26": [2.97, -0.16, 8.08], "O30": [5.67, 9.64, 3.43], "O34": [5.3, 1.27, 8.99], "O35": [4.11, 3.67, 4.85], "O36": [0.99, 0.54, 3.79], "O37": [10.24, 8.53, 1.27], "O44": [9.09, 6.03, 5.42], "O51": [4.51, 4.21, 2.1], "O52": [2.77, 3.91, 7.09], "O54": [9.89, 7.63, 7.32], "O56": [8.53, 0.8, 0.81], "O57": [3.34, 8.72, 2.98], "O59": [7.97, 9.16, 2.33], "O61": [7.3, 0.31, 3.09], "O63": [6.57, 5.35, 4.98], "Si73": [2.25, 0.51, 6.83], "Si75": [8.09, 4.96, 4.72], "Si87": [7.84, 1.49, 2.1], "Si95": [4.72, 8.37, 3.79], "Si99": [9.68, 3.83, 2.56], "Si104": [8.65, 8.63, 0.98], "Si106": [7.16, 10.2, 3.26], "Si107": [2.93, 3.06, 5.72], "Nb108": [5.05, 5.04, 3.81]}}], "notes_on_the_results": {"warnings": ["HSE06 often shares a hole between two O in silica, as at five of our six sites of Al there, where spin resonance finds it on one."]}}